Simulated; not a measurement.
{"material": "amorphous SiO₂/largely crystalline HfO₂ with an oxide layer of 50% Ge and 50% Tl", "family": "dipole layers between amorphous silica and largely crystalline hafnia", "design": {"dopant": "Tl", "codopant": "Ge", "share": 50}, "added_cations_1e14_per_cm2": {"Ge": 3.63, "Tl": 3.63}, "method": "Learned potentials made this structure. NEP89 quenched the two films, and PET-MAD relaxed them, and then, with every mass set to 25 u, melted the middle of the stack at 5000 K, held it at 3200 K for 4.5 ps, cooled it to 1400 K in 9 ps and then to 100 K, and relaxed it. r²SCAN at 500 eV (PAW, Γ point, dipole correction) then relaxed it for up to 12 steps, towards 0.12 eV/Å. Atoms tagged 0 stayed where the potentials put them, and those tagged 2 moved as one body. The undoped stacks' and crystalline oxides' values were calculated beforehand in the DFT code, with the same PAW files. A threshold shift is the vacuum step of a blank, which is the same stack with a layer of HfO₂, less this stack's.", "check_against_measurements": "This method missed its check: for six elements, differences between mean shifts were 0.32 V off, where 0.25 was allowed and predicting no change gives 0.44. That supports a large change's direction, and not its size. The other quantities are unchecked. No measured shift was compared for Ge. No measured shift was compared for Tl.", "limits": "There is no silicon channel, gate metal or fixed charge, and the layer was put at the interface by hand. The potentials have no explicit long-range electrostatics. PET-MAD's energies favour large dipoles more than r²SCAN's do, so it probably exaggerates differences between layers. The slab's free faces can set its gap. The melt's height is fixed by an assumed volume for each oxide, which the added thickness mostly repeats.", "note": "This is one small glass. Its step scatters from glass to glass by 0.6 to 1.2 V, depending on the layer, so only the mean of many is a prediction. A state's shares are as the DFT code divides it among the atoms, and another division would give other shares.", "zero_of_the_shifts": "The blank only adds HfO₂ to HfO₂, which should shift nothing, yet its vacuum step lies 0.26 ± 0.05 V from that of the stack with no layer, for an unknown cause. So the zero of these shifts is unsure by about that much, and those from the blank were mostly more negative than the measured ones.", "threshold_shift_of_all_cells_V": {"mean": -0.809, "standard_error": 0.084, "cells": 128, "mean_from_the_stack_with_no_layer": -0.544}, "r2SCAN": {"vacuum_step_hafnia_less_silica_eV": -1.786, "slab_gap_eV": 3.453, "highest_filled_state_shares": {"Si": 0.04, "O": 0.61, "Hf": 0.01, "Ge": 0.0, "Tl": 0.34}, "lowest_empty_state_shares": {"Si": 0.0, "O": 0.39, "Hf": 0.61, "Ge": 0.0, "Tl": 0.0}, "threshold_shift_V": -0.356, "largest_force_left_eV_per_angstrom": 0.052, "dopants": {"Ge": {"effective_coordination_number": 4.39, "oxygen_bond_angstrom": 1.793, "share_of_its_oxygens_on_Si": 0.38, "share_of_its_oxygens_on_Hf": 0.5}, "Tl": {"effective_coordination_number": 3.92, "oxygen_bond_angstrom": 2.654, "share_of_its_oxygens_on_Si": 0.65, "share_of_its_oxygens_on_Hf": 0.53}}, "Si_O_Si_bridges": 42, "oxygens_on_one_Si": 12, "O_O_bonds": 0}, "structure_from_the_learned_potentials": {"cell_angstrom": [10.5, 10.5, 29.0], "elements": "Si Si O O O Si O Si Si O O Si O O Si O O O O O O Si O O Si Si Si Si O O O Si O O O O Si O Si O O O O O Si O O O Si O O Si O Si O O Si O O O Si O Si O O O O O Si O Si O Hf O Hf O O O O O O O O O Hf Hf Hf Hf O O O O O O O Hf Hf Hf O O O O O Hf Hf O O O O Hf O Hf O O O Hf O Hf Hf O Hf O O Hf O O O O Hf Hf Hf O Hf O O O O O Hf O Hf O O O Ge O O O O O Ge Tl Tl O Tl O O Ge Ge O Tl O", "tags": "110100111011100001001011010000100110001000000011011111000101111100111011111111111121212121222112112221222221222212122122121212212121112121111222111111111111111111", "positions_angstrom": [[8.736, 5.344, 12.867], [5.77, 7.53, 9.461], [6.332, 1.3, 5.12], [5.502, 3.164, 13.633], [5.314, 8.679, 8.327], [4.929, 1.329, 5.974], [7.164, 5.137, 13.371], [7.736, 3.962, 10.52], [1.649, 8.347, 12.775], [9.841, 3.925, 6.847], [6.191, 4.252, 11.112], [9.357, 1.719, 11.708], [0.285, 2.648, 11.483], [1.359, 10.039, 5.366], [8.41, 9.022, 7.314], [3.289, 8.158, 5.547], [5.456, 6.79, 6.343], [8.686, 5.072, 11.253], [3.045, 9.826, 7.559], [9.927, 9.384, 6.885], [4.475, 6.634, 9.94], [8.284, 3.799, 7.308], [1.85, 0.911, 9.99], [2.578, 7.858, 19.888], [10.483, 0.13, 6.012], [9.217, 8.528, 13.132], [7.74, 1.018, 5.894], [6.879, 6.454, 7.038], [4.402, 2.863, 6.054], [0.426, 1.409, 6.882], [9.741, 0.885, 10.294], [3.821, 6.833, 6.326], [3.861, 0.31, 5.283], [4.57, 5.534, 12.853], [2.894, 7.708, 13.606], [8.003, 7.577, 6.709], [0.567, 2.962, 7.273], [3.082, 6.84, 7.804], [0.547, 1.849, 10.067], [7.867, 2.301, 6.881], [8.279, 9.181, 8.906], [9.19, 0.723, 5.14], [6.716, 6.516, 8.657], [3.444, 5.372, 5.699], [4.472, 10.071, 8.333], [1.948, 3.514, 6.699], [9.29, 1.11, 13.149], [3.985, 10.146, 9.895], [2.856, 9.693, 5.929], [9.024, 6.914, 13.157], [8.035, 2.546, 11.235], [3.385, 5.831, 8.996], [6.867, 7.946, 10.61], [5.663, 2.456, 15.124], [8.104, 3.951, 8.9], [0.556, 2.949, 8.891], [3.469, 4.04, 6.649], [9.679, 7.212, 9.772], [7.447, 10.14, 6.676], [5.762, 9.0, 16.369], [5.823, 4.491, 12.708], [2.264, 9.61, 11.938], [3.563, 6.23, 13.959], [1.119, 7.134, 11.84], [3.98, 4.497, 8.154], [5.157, 0.792, 7.507], [1.903, 5.759, 9.697], [9.026, 8.994, 11.581], [2.413, 9.939, 10.348], [7.414, 4.981, 6.613], [8.475, 8.287, 10.238], [9.71, 4.472, 13.766], [7.613, 1.236, 19.716], [2.136, 0.335, 17.231], [9.273, 9.117, 18.315], [7.743, 2.581, 18.272], [9.413, 5.348, 20.066], [9.248, 9.643, 16.432], [7.416, 10.372, 18.049], [4.935, 7.212, 18.029], [4.606, 6.653, 15.194], [9.43, 7.866, 20.186], [2.414, 9.571, 23.872], [2.76, 8.247, 16.82], [2.411, 2.887, 22.346], [0.654, 1.339, 19.803], [5.911, 8.136, 22.352], [7.659, 6.408, 19.771], [4.162, 6.733, 21.866], [5.962, 0.018, 20.107], [9.413, 9.567, 23.876], [7.661, 9.255, 22.059], [2.411, 1.511, 23.818], [5.957, 5.247, 19.942], [4.298, 1.522, 15.34], [4.164, 0.222, 23.443], [2.159, 3.952, 18.492], [7.466, 10.04, 15.707], [2.412, 6.761, 23.821], [0.662, 9.254, 22.056], [0.665, 6.734, 21.865], [5.871, 3.562, 16.293], [0.662, 4.004, 22.053], [5.912, 2.888, 22.346], [7.663, 0.22, 23.444], [2.409, 4.32, 23.873], [7.66, 6.735, 21.865], [2.451, 2.58, 20.106], [4.161, 1.484, 21.862], [7.662, 5.471, 23.445], [0.664, 1.483, 21.86], [9.412, 2.887, 22.346], [9.343, 2.618, 20.283], [5.913, 4.316, 23.875], [5.935, 7.793, 20.268], [4.161, 5.471, 23.447], [7.663, 1.483, 21.862], [5.937, 3.762, 18.362], [0.663, 5.47, 23.444], [9.412, 6.758, 23.819], [0.701, 6.691, 19.699], [4.162, 4.005, 22.058], [9.504, 0.167, 19.577], [9.412, 8.137, 22.35], [0.555, 5.239, 18.154], [4.165, 9.257, 22.055], [9.412, 1.507, 23.815], [8.049, 9.108, 14.084], [2.413, 8.137, 22.349], [5.995, 9.016, 18.649], [0.663, 0.222, 23.442], [7.683, 5.048, 18.133], [4.175, 6.28, 19.741], [4.067, 4.69, 18.366], [5.911, 9.565, 23.88], [2.41, 5.229, 14.371], [9.413, 4.318, 23.873], [2.305, 5.393, 20.03], [4.152, 0.97, 19.831], [4.429, 1.951, 18.101], [9.347, 3.918, 18.672], [5.913, 1.505, 23.813], [7.663, 4.005, 22.056], [5.909, 6.756, 23.821], [2.38, 9.252, 18.347], [2.159, 10.5, 19.79], [0.696, 8.428, 18.354], [0.294, 8.797, 13.59], [4.128, 9.759, 18.599], [5.876, 2.55, 20.13], [0.908, 7.183, 10.121], [9.514, 2.425, 15.078], [0.436, 6.148, 15.384], [0.459, 2.656, 18.342], [7.355, 6.18, 15.774], [2.43, 3.126, 16.658], [7.718, 7.796, 18.265], [3.255, 1.604, 16.75], [4.39, 7.817, 16.456], [1.635, 8.708, 9.595], [2.075, 2.946, 13.561], [6.886, 1.358, 15.171]]}, "structure_after_r2SCAN": {"cell_angstrom": [10.5, 10.5, 29.0], "elements": "Si Si O O O Si O Si Si O O Si O O Si O O O O O O Si O O Si Si Si Si O O O Si O O O O Si O Si O O O O O Si O O O Si O O Si O Si O O Si O O O Si O Si O O O O O Si O Si O Hf O Hf O O O O O O O O O Hf Hf Hf Hf O O O O O O O Hf Hf Hf O O O O O Hf Hf O O O O Hf O Hf O O O Hf O Hf Hf O Hf O O Hf O O O O Hf Hf Hf O Hf O O O O O Hf O Hf O O O Ge O O O O O Ge Tl Tl O Tl O O Ge Ge O Tl O", "tags": "110100111011100001001011010000100110001000000011011111000101111100111011111111111121212121222112112221222221222212122122121212212121112121111222111111111111111111", "positions_angstrom": [[8.838, 5.423, 12.805], [5.788, 7.539, 9.466], [6.332, 1.3, 5.12], [5.592, 3.304, 13.55], [5.314, 8.679, 8.327], [4.929, 1.329, 5.974], [7.258, 5.261, 13.298], [7.797, 4.016, 10.511], [1.721, 8.447, 12.752], [9.841, 3.925, 6.847], [6.26, 4.356, 11.059], [9.408, 1.775, 11.742], [0.344, 2.668, 11.494], [1.359, 10.039, 5.366], [8.41, 9.022, 7.314], [3.289, 8.158, 5.547], [5.456, 6.79, 6.343], [8.777, 5.127, 11.199], [3.045, 9.826, 7.559], [9.927, 9.384, 6.885], [4.49, 6.643, 9.937], [8.284, 3.799, 7.308], [1.865, 0.939, 9.93], [2.809, 8.043, 19.756], [10.483, 0.13, 6.012], [9.297, 8.602, 13.086], [7.74, 1.018, 5.894], [6.879, 6.454, 7.038], [4.402, 2.863, 6.054], [0.426, 1.409, 6.882], [9.753, 0.924, 10.331], [3.821, 6.833, 6.326], [3.861, 0.31, 5.283], [4.66, 5.676, 12.788], [2.998, 7.86, 13.568], [8.003, 7.577, 6.709], [0.567, 2.962, 7.273], [3.082, 6.84, 7.804], [0.568, 1.867, 10.074], [7.867, 2.301, 6.881], [8.279, 9.181, 8.906], [9.19, 0.723, 5.14], [6.716, 6.516, 8.657], [3.444, 5.372, 5.699], [4.472, 10.071, 8.333], [1.948, 3.514, 6.699], [9.344, 1.158, 13.182], [4.008, 10.178, 9.891], [2.856, 9.693, 5.929], [9.139, 6.988, 13.089], [8.097, 2.633, 11.291], [3.401, 5.838, 8.996], [6.9, 7.941, 10.613], [5.832, 2.618, 15.031], [8.104, 3.951, 8.9], [0.556, 2.949, 8.891], [3.469, 4.04, 6.649], [9.726, 7.246, 9.784], [7.447, 10.14, 6.676], [5.964, 9.206, 16.255], [5.91, 4.632, 12.644], [2.292, 9.716, 11.913], [3.702, 6.403, 13.916], [1.22, 7.198, 11.845], [3.98, 4.497, 8.154], [5.157, 0.792, 7.507], [1.926, 5.77, 9.714], [9.068, 9.061, 11.544], [2.434, 9.982, 10.318], [7.414, 4.981, 6.613], [8.503, 8.3, 10.237], [9.809, 4.559, 13.709], [7.846, 1.418, 19.571], [2.319, 0.521, 17.136], [9.499, 9.31, 18.156], [7.971, 2.765, 18.138], [9.651, 5.531, 19.929], [9.465, 9.853, 16.283], [7.634, 10.56, 17.907], [5.153, 7.397, 17.893], [4.802, 6.861, 15.075], [9.651, 8.049, 20.045], [2.648, 9.744, 23.73], [2.968, 8.448, 16.697], [2.646, 3.06, 22.204], [0.888, 1.521, 19.664], [6.146, 8.309, 22.21], [7.89, 6.596, 19.628], [4.396, 6.906, 21.724], [6.197, 0.197, 19.974], [9.648, 9.741, 23.735], [7.896, 9.428, 21.917], [2.646, 1.684, 23.677], [6.186, 5.429, 19.814], [4.499, 1.645, 15.254], [4.398, 0.395, 23.302], [2.39, 4.144, 18.364], [7.663, 10.247, 15.598], [2.647, 6.935, 23.68], [0.897, 9.428, 21.914], [0.9, 6.907, 21.723], [6.047, 3.74, 16.18], [0.896, 4.178, 21.912], [6.147, 3.061, 22.204], [7.898, 0.394, 23.303], [2.644, 4.493, 23.731], [7.895, 6.908, 21.724], [2.678, 2.764, 19.974], [4.396, 1.657, 21.72], [7.897, 5.644, 23.303], [0.899, 1.656, 21.719], [9.647, 3.06, 22.204], [9.575, 2.802, 20.142], [6.148, 4.489, 23.733], [6.169, 7.968, 20.128], [4.396, 5.644, 23.305], [7.898, 1.656, 21.72], [6.159, 3.948, 18.244], [0.898, 5.644, 23.302], [9.647, 6.931, 23.677], [0.927, 6.874, 19.56], [4.397, 4.178, 21.916], [9.738, 0.361, 19.412], [9.647, 8.31, 22.208], [0.792, 5.446, 18.011], [4.4, 9.431, 21.913], [9.647, 1.68, 23.673], [8.124, 9.154, 14.042], [2.648, 8.311, 22.207], [6.217, 9.202, 18.521], [0.898, 0.395, 23.3], [7.906, 5.236, 18.011], [4.404, 6.459, 19.607], [4.294, 4.878, 18.246], [6.146, 9.738, 23.738], [2.566, 5.416, 14.402], [9.648, 4.491, 23.731], [2.524, 5.58, 19.899], [4.382, 1.14, 19.706], [4.629, 2.136, 17.987], [9.576, 4.108, 18.536], [6.148, 1.678, 23.672], [7.898, 4.178, 21.914], [6.144, 6.93, 23.679], [2.598, 9.446, 18.223], [2.39, 10.679, 19.682], [0.921, 8.628, 18.236], [0.362, 8.889, 13.558], [4.351, 9.945, 18.465], [6.106, 2.725, 19.992], [0.954, 7.209, 10.131], [9.732, 2.54, 15.047], [0.568, 6.342, 15.328], [0.694, 2.857, 18.222], [7.495, 6.384, 15.646], [2.653, 3.311, 16.523], [7.947, 7.99, 18.126], [3.448, 1.777, 16.646], [4.596, 8.03, 16.334], [1.671, 8.729, 9.595], [2.268, 3.192, 13.475], [7.085, 1.565, 15.065]]}, "run_times": ["melt and quench of 2 cells with the learned potential PET-MAD, 64 runs (162 atoms): 2,270 to 5,699 s each on 4 vCPUs (AMD EPYC, Intel Xeon).", "r²SCAN relaxation, 128 runs (162 atoms): 89 to 699 s each on 16 vCPUs (AMD EPYC, Intel Xeon).", "HSE06 single point, 4 runs (162 atoms): 408 to 1,136 s each on 16 vCPUs (AMD EPYC, Intel Xeon)."]}